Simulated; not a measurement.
{"film": "amorphous Ga₂O₃", "defect": "an oxygen vacancy", "method": "Plane-wave PAW DFT in VASP 6.6.1, with the potentials In_d, Ga_d_GW, Zn, O and H, at 450 eV, in a periodic amorphous cell of about 72 metal atoms, made self-consistent at the one k-point (¼, ¼, ¼). Each run begins with a rough one in PBEsol, which in a charged cell gives a BRMIX warning, as it starts from neutral atoms. Every run is a single point at a structure that r²SCAN relaxed in our DFT code, in a cell that a learned potential had quenched. A defect's structure is a minimum from a search about one site. It needn't be the lowest there, nor its charge the stable one. The cell has one defect for about 100 O, and a uniform background cancels any charge. Its O are matched to the perfect film's by the least movement, which also names any vacant site, and a distance from the defect is from the nearest of that site and its H. r²SCAN and LAK are meta-GGAs, and HSE06 is a screened hybrid. A shift is a core electron's binding energy, as XPS sees it, less its element's mean in the perfect cell. An initial-state shift has no hole, and is that of the depth of r²SCAN's 1s level, for the metals too. A shift with the hole comes from the cost in total energy of taking an electron from one atom's O 1s, In 3d, Ga 2p or Zn 2p shell and out of the cell, while the valence electrons relax, without spin, and the atoms and the other core electrons are held. That cost less the 1s level's depth is set against its mean over eight O, or two atoms of that metal, drawn at random from the perfect cell, and the difference is added to the initial-state shift. A defect's cell is aligned with the perfect one on the levels of the half of the atoms that lie furthest from the defect. The atoms described are any hydroxyl's O, the nearest metal to any H on metal and, where electrons are trapped, the nearby metal or pair of metals whose spheres gain most s electrons in r²SCAN. Beside an H, those must also match the metals that hold the electrons in our DFT code. If that leaves no O or no metal, the most changed one is added, which is that within 4 Å whose 1s level the defect moves most, up or down. In, Ga and Zn count as bonded to O within 2.65, 2.35 and 2.5 Å, and to H within 2.45, 2.2 and 2.25, and H to O within 1.3.", "film's_making": "The film is modelled by 8 cubic, periodic and stoichiometric cells of 180 atoms, with no surface and no hydrogen of their own. A learned potential cooled each from a melt, at 10 K/ps from 1,900 to 700 K, at no pressure. r²SCAN relaxed the cells to zero pressure, though a cube keeps a shear stress of about 1 GPa, and aged them: it put a vacancy (neutral, and +2) or a proton at each O, or a hydride beside each metal atom, relaxed, undid that and relaxed again, and kept any form that was over 0.04 eV lower with no O–O or metal–metal bond. A wider search can still find lower ones. A sputtered or ALD film isn't made so, and its structure may differ.", "known_errors": "An initial-state shift can have the wrong sign beside a defect: in our first 450 or so defects, r²SCAN's hole added 0.4 to 1.0 eV at a hydroxyl, and took 0.3 to 1.0 eV from a metal with trapped electrons, 0.2 ± 0.1 from a hydride's metal and 0.1 ± 0.2 from an O beside a vacancy. Beside a charged defect that was alone, with no free carriers, the shifts would be roughly 0.2 eV higher for each positive charge and lower for each negative one, which can be 100% of them, and that isn't added. The few drawn atoms leave the zero of the shifts with a hole unsure by about 0.04 eV, or 8% of a shift of 0.5 eV. In five defects' cells, a cutoff of 600 eV or four k-points moved r²SCAN's shifts by at most 0.01 eV, or 2% of their mean size. Between gases, such shifts were within about 5% of those of PySCF with all electrons, though each metal had only two or three gases. No larger cell was tried, and no second code has repeated a film.", "lab_check": "Against hydroxyls' measured O 1s shifts in eight crystalline hydroxides and oxyhydroxides, r²SCAN's were 14% (0.16 eV) off on average, mostly too small, which passes our bar of 25%. LAK's and HSE06's were 12% off. In amorphous InGaZnO₄, ZnGa₂O₄ and ZnAl₂O₄, seven separations of O 1s from a metal's line, less the same in that metal's own oxide, were 92% (0.23 eV) off in r²SCAN, which misses that bar, though the sources themselves scatter by 0.1 to 0.3 eV. The shifts of metal–metal bonds in GaSe and InSe had the right sign and were 33% too small, but are too few for a test. No shift at a vacancy or a hydride was checked.", "series": "XPS shifts: oxygen vacancies in amorphous Ga₂O₃", "cell": {"name": "cell 3, site 148", "atoms_with_no_defect": "Ga72 O108", "side_Å": 12.74, "film's_density_g/cm³": 5.26}, "charge": "+2", "metals_about_the_vacant_site_in_the_perfect_film": "Ga3", "atoms_within_4_Å_of_the_defect_or_described_below,_by_their_numbers_in_this_cell,_xyz_in_Å": "the vacant site: 0.00 0.00 0.00; O 82: -0.68 -0.77 -0.99; Ga 70: 1.39 0.06 -1.32; O 157: 1.30 1.47 -0.11; Ga 45: -1.20 -1.66 0.52; Ga 53: 1.12 1.16 1.69; O 107: 1.73 -0.55 1.88; O 72: 2.11 -1.55 -0.70; O 151: -1.66 -0.74 2.16; Ga 33: -2.06 -0.40 -2.15; O 125: 0.09 -2.92 0.88; Ga 10: 1.84 -2.26 1.03; O 172: 0.70 0.43 -3.03; O 116: -0.17 2.02 2.63; Ga 46: -1.61 0.92 3.04; O 148: -3.51 0.16 -1.02; O 95: -2.04 1.33 -2.82; O 114: -2.89 -2.34 0.37; O 165: -0.46 3.70 0.45; Ga 23: 1.25 3.52 -0.52; O 140: -0.01 3.25 -1.94; O 74: 3.29 0.47 -1.86; Ga 31: -0.38 2.04 -3.24", "about_this_form": ["The film doesn't go back once this defect is undone, so its changes include a lasting rearrangement."], "atoms": [{"line": "O 1s of atom 72", "is": "the most changed O within 4 Å", "neighbours_(and_how_many_O_each_metal_has)": "Ga at 1.87 Å (5 O), Ga at 1.89 Å (5 O), Ga at 1.89 Å (4 O)", "from_the_defect_Å": 2.71, "in_the_perfect_film": "Ga at 1.91 Å (4 O), Ga at 1.91 Å (4 O), Ga at 1.99 Å (5 O), Ga at 2.23 Å (5 O)", "moved_from_there_Å": 0.62, "initial-state_shift_in_r²SCAN_eV": 0.26, "of_which_the_change_from_the_perfect_film_eV": -0.41, "shift_with_the_hole_eV": {"r²SCAN": 0.24, "LAK": 0.24, "HSE06": 0.26}}, {"line": "Ga 2p of atom 23", "is": "the most changed metal within 4 Å", "neighbours": "O at 1.85, 1.92, 1.96, 2.04, 2.09 and 2.10 Å; nearest metal Ga at 2.82 Å", "from_the_defect_Å": 3.77, "in_the_perfect_film": "O at 1.90, 1.97, 2.00, 2.01, 2.06 and 2.10 Å; nearest metal Ga at 2.76 Å", "moved_from_there_Å": 0.37, "initial-state_shift_in_r²SCAN_eV": -0.83, "of_which_the_change_from_the_perfect_film_eV": -0.48, "shift_with_the_hole_eV": {"r²SCAN": -0.83, "LAK": -0.8, "HSE06": -0.87}}], "other_atoms_within_4_Å": {"columns": "the atom (and its neighbours), its distance from the defect in Å, its initial-state shift in r²SCAN, and the change in that from the perfect film, in eV", "rows": ["O 82 (Ga3) 1.43 0.41 0.05", "Ga 70 (5 O) 1.92 0.34 -0.14", "O 157 (Ga3, was Ga4) 1.96 0.07 -0.15", "Ga 45 (4 O, was 5 O) 2.11 0.28 0.02", "Ga 53 (4 O) 2.33 0.28 0.34", "O 107 (Ga3) 2.62 -0.19 0.07", "O 151 (Ga4) 2.82 0.76 0.34", "Ga 33 (4 O) 3.00 0.40 0.04", "O 125 (Ga3) 3.05 0.34 0.00", "Ga 10 (5 O, was 4 O) 3.09 0.14 -0.10", "O 172 (Ga3) 3.14 0.71 0.29", "O 116 (Ga3) 3.32 0.28 0.19", "Ga 46 (5 O, was 4 O) 3.56 0.17 0.14", "O 148 (Ga3) 3.65 0.26 -0.17", "O 95 (Ga3) 3.73 -0.10 -0.17", "O 114 (Ga3) 3.74 0.24 0.22", "O 165 (Ga3) 3.75 -0.88 -0.22", "O 140 (Ga3) 3.78 -0.84 -0.31", "O 74 (Ga3) 3.81 0.15 0.21", "Ga 31 (4 O) 3.85 -0.09 -0.12"]}, "initial-state_shifts_in_r²SCAN_of_the_cell's_107_O": {"mean_change_from_the_perfect_film_of_the_14_within_4_Å_eV": 0.0, "greatest_eV": {"here": 1.28, "at_the_same_sites_in_the_perfect_film": 0.91}, "number_over_+0.8_eV": {"here": 3, "at_the_same_sites_in_the_perfect_film": 1}}, "rough_addition_to_the_shifts_beside_the_defect_if_it_were_alone,_with_no_background_or_free_carriers,_as_a_point_charge_in_the_film's_calculated_static_permittivity_eV": 0.47, "mean_seconds_for_one_hole_on_16_vCPUs,_with_the_last_two_starting_from_r²SCAN's_orbitals": {"the start in PBEsol": 284, "r²SCAN": 317, "LAK": 292, "HSE06": 2572}, "run_times": ["r²SCAN ground state, with core levels and field gradients, in VASP, 2 runs (179 to 180 atoms): 475 to 586 s each on 16 vCPUs (Intel Xeon).", "single points with a core hole in r²SCAN, then LAK, then HSE06, in VASP, 2 runs (179 atoms): 2,300 to 4,634 s each on 16 vCPUs (AMD EPYC, Intel Xeon).", "LAK ground state, with core levels and field gradients, in VASP (179 atoms): 1,011 s on 16 vCPUs (AMD EPYC).", "HSE06 ground state, with core levels and field gradients, in VASP (179 atoms): 2,752 s on 16 vCPUs (Intel Xeon)."]}